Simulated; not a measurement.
{"formula": "MgGeO3", "space_group": "Cmcm", "property": "point defect", "of": {"defect": "Sb on Ge's site"}, "method": {"name": "HSE06 supercell at one k-point, with the atoms held where r²SCAN left them after a search in PBEsol, and corrected for its size", "program": "VASP 6.6.1, with our DFT code for the band gap and the permittivities, and pydefect 0.10.1 for the correction", "known_error": "Twenty donors' levels were 0.13 eV from measured ones on average, but the eight deeper than 0.1 eV were 0.3 off and the worst 1.2."}, "notes": ["Charges from +1 to −1 were calculated, in a supercell of 120 atoms whose images lie 10.9 Å apart. There, at one mean-value k-point, away from Γ, VASP relaxed eleven defect structures with PBEsol, and then, with r²SCAN, the best at each charge that the defect held. A relaxation stops, often at its first step in the second functional, once it is predicted to gain under 4 meV more in the first or 8 meV in the second, and that gain is counted. One that runs out of steps may have up to 50 meV left. The size correction (after Kumagai and Oba) uses a static permittivity of 11 to 36 by axis.", "Only the nearest neighbours are listed, so longer bonds may be left out.", "The remaining notes are on the crystal's structure and ground state.", "The gap in r²SCAN is typically 20 to 30% too narrow, by our tests."], "caution": "Some of these results are doubtful; see the notes after them.", "structure": {"cell": {"a": 2.809, "b": 9.342, "c": 6.931}, "sites": [["Mg", "4c", 0, 0.26, 0.25], ["Ge", "4a", 0, 0, 0], ["O", "4c", 0, 0.9169, 0.25], ["O", "8f", 0, 0.3691, 0.5599]], "relaxed_in": "r²SCAN", "starting_structure": "a calculated one from the Materials Project"}, "values": {"host_band_gap_eV": 4.73, "stable_charges": null, "transition_levels": [{"charges": "+1/-1", "above_valence_band_eV": null, "below_conduction_band_eV": null}]}, "ground_state": {"method": "r²SCAN", "program": "our DFT code", "energy_above_hull_meV_per_atom": 140, "magnetic_order": "none"}, "notes_on_the_results": {"notes": ["VASP then ran HSE06 on three of the defect's structures and on the perfect cell, with the atoms held. Those are the states that were stable in r²SCAN or might become so, and the hybrid hasn't tested any other charge. The valence-band top is the perfect cell's highest level, moved by r²SCAN's step from its k-point to the true top, and the gap of 4.7 eV is HSE06's by our DFT code.", "As the Fermi level rises through the gap, the defect's charge seems to go from +1 to −1. (+1/−1) isn't settled: at a charge of 0, the study in r²SCAN, with self-interaction taken out, traps its electron, and the hybrid binds it less than that study does, and by under 0.6 eV if at all, on a structure from that study. Whatever that state's energy, the charges +1 and −1 cross 4.43 eV above the valence-band top and 0.30 eV below the conduction-band bottom, so the donor level is at least that deep. The charge of −1 may not be stable at all, since the state at a charge of 0 may lie lower.", "Counting from the valence-band top, the study from r²SCAN's energies, in the same gap, has (+1/0) at 4.07 eV. That study's energy at a charge of 0 isn't plain r²SCAN's, whose self-interaction tends to spread a carrier. The trapped electron's energy is taken from its orbital, as calculated in the same structure without that carrier. Not all of that study's levels are settled.", "At a charge of +1, it has 6 O at 1.97 Å, where Ge had 6 O at 1.91 Å. At a charge of −1, it has 6 O at 2.13 to 2.25 Å, where Ge had 6 O at 1.91 Å.", "With self-interaction taken out, the study in r²SCAN traps an electron 0.66 eV from the conduction-band bottom, at a charge of 0. Methods can differ by half an eV or more on such a carrier, even on one structure.", "These further numbers aren't settled. A state at a charge of 0 isn't counted, since a carrier is bound less than in r²SCAN with its self-interaction taken out. If it is counted, then by HSE06's own states, at +1, 0 and −1, (+1/0) lies 0.00 eV inside the conduction band.", "No starting structure put a second electron into the first one's distortion, so a state with two may lie lower than any here, which would deepen its level or add one.", "HSE06 often makes so wide a gap too narrow, by a few tenths of an eV or, in the widest, by over 2 eV, so levels may lie further from one edge or both than is given, and one just inside the true gap may be missed.", "The remaining notes are on the crystal's structure and ground state.", "The crystal lies 140 meV per atom above another structure of this formula, a measured one (COD 9000963) in space group C2/c."]}, "run_times": {"this_property": ["Our DFT code, r²SCAN single point (10 atoms, 120 k-points): 8 s on 4 vCPUs (AMD EPYC).", "Our DFT code, HSE06 single point with band energies (10 atoms, 81 k-points, bands at 4 k-points): 24 s on 16 vCPUs (AMD EPYC).", "Our DFT code, r²SCAN single point with band energies (10 atoms, 300 k-points, bands at 4 k-points): 18 s on 4 vCPUs (AMD EPYC).", "Our DFT code, r²SCAN DFPT Γ-point phonons, permittivity and Born charges with their ground state (10 atoms, 120 k-points, further k-points of its own for the field's response): 12 s on 16 vCPUs (AMD EPYC).", "pydefect, finite-size charge corrections, 16 runs: 2 to 3 s each on 4 vCPUs (AMD EPYC), summing to 38 s.", "Its runs, timed or not, include those on the perfect crystal, and the semilocal search for the defect's structures."]}}